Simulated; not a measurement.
{"formula": "ScCoAl2", "space_group": "Pnma", "property": "orbital make-up of the electronic states", "method": {"name": "r²SCAN, with Löwdin's projections of the states", "program": "our DFT code", "known_error": "In our tests on 61 crystals, our DFT code and VASP agreed within 0.05 eV on a centre and 1 point on a share nine times in ten, but another choice of orbitals often changes a share by 10 to 60% of itself, and typically moves a centre by 0.1 eV, or by 0.3 for an early metal's d and 0.7 for a metal's p."}, "notes": ["Our DFT code projects the states on free atoms' orbitals, made orthogonal by Löwdin's method, and our own script averages over energy, so counts and shares are approximate.", "A shell's centre is the mean energy of the middle 80% of its filled states, over all its element's atoms, and its marks are the means around their 10% and 90% points. Its count includes its share of the bonds, so a formally empty shell has one too.", "Energies are from the Fermi level, and states are counted down to −12 eV, or −17 for Sc 3d and Al 3p. A shell may have gaps between its marks, so its centre is a mean and needn't be a level. Weight in a distant band can pull a mark far out, and the centre too.", "Densities of states are of both spins, and are converged to about 5%, except beside narrow peaks and in dips. Those at the Fermi level are averaged over about 0.1 eV, so beside a steep edge they take in its tail.", "The rest of the states lies in shells that aren't named, such as most elements' outer s, or in no orbital, as between the atoms. Most metals' empty p shells aren't projected on, so their neighbours' counts and shares take in part of that weight.", "The d shell of Sc is wide enough to take in part of the neighbours' states, so its weight in the filled states and at the Fermi level can be too high.", "The remaining notes are on the crystal's structure and ground state.", "r²SCAN puts the magnetic metals Cr, Fe and Co too low in energy beside many of their compounds, so one that has been made can seem unstable, most of all where that element is among its competing phases."], "structure": {"cell": {"a": 14.024, "b": 6.885, "c": 5.176}, "sites": [["Sc", "4c", 0.0993, 0.25, 0.2414], ["Sc", "4c", 0.3651, 0.25, 0.9574], ["Co", "4c", 0.1911, 0.25, 0.7079], ["Co", "4c", 0.4253, 0.25, 0.4875], ["Al", "8d", 0.0413, 0.0572, 0.7567], ["Al", "8d", 0.2134, 0.5482, 0.9392]], "relaxed_in": "r²SCAN", "starting_structure": "a calculated one from the Alexandria database"}, "values": {"filled_shells": {"Sc 3d": {"electrons_per_atom": 1.9, "centre_eV": -2.04, "lower_mark_eV": -5.2, "upper_mark_eV": -0.4}, "Co 3d": {"electrons_per_atom": 8.1, "centre_eV": -1.74, "lower_mark_eV": -3.1, "upper_mark_eV": -0.8}, "Al 3p": {"electrons_per_atom": 2.4, "centre_eV": -3.23, "lower_mark_eV": -6.8, "upper_mark_eV": -0.7}}, "states_at_the_fermi_level_per_eV_per_atom": 0.32, "mean_states_per_eV_per_atom_in_ranges_from_the_fermi_level": {"−1.5 to 0 eV": 0.85, "−0.3 to 0 eV": 0.42, "0 to 0.3 eV": 0.39, "0 to 1.5 eV": 0.64}, "shares_at_the_fermi_level_percent": {"Co 3d": 38, "Sc 3d": 29, "Al 3p": 25, "the rest": 8}, "states_at_the_fermi_level_per_eV_per_atom_of_its_element": {"Sc 3d": 0.37, "Co 3d": 0.48, "Al 3p": 0.16}}, "ground_state": {"method": "r²SCAN", "program": "our DFT code", "energy_above_hull_meV_per_atom": 15, "magnetic_order": "none"}, "notes_on_the_results": {"notes": ["Within 1.5 eV of the Fermi level the density of states, per eV and atom and averaged over about 0.1 eV, is highest (1.86) at the lower end of that range. Within 1.5 eV of the Fermi level it is lowest (0.30) at −0.05 eV."]}, "run_times": {"this_property": ["Our DFT code, r²SCAN single point with density of states (32 atoms, 105 k-points, 650-point k-mesh for the density of states): 62 s on 16 vCPUs (AMD EPYC)."]}}